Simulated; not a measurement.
{"formula": "Co2Ta9S6", "space_group": "P-62m", "property": "magnetic ordering temperature, exchange couplings and magnons", "method": {"name": "r²SCAN linear response, with a classical Monte Carlo", "program": "The DFT code and UppASD 6.0.2"}, "notes": ["The spins are turned slightly, with all the electrons free to relax, and the energy is mapped on E = −Σ J e·e over pairs of unit vectors, so a positive J favours parallel spins.", "The Curie–Weiss temperature is much rougher than an ordering temperature, and can have the wrong sign where couplings compete.", "A coupling's neighbours are the number of such pairs that an atom of its first site has, on average.", "The values leave out spin–orbit coupling.", "The remaining notes are on the crystal's structure and ground state.", "r²SCAN can give a metal moments that are too large, or that the real one lacks, and can choose the wrong order."], "caution": "Some of these results are doubtful; see the notes after them.", "values": {"neel_temperature_K": 70, "mean_field_temperature_K": 221, "curie_weiss_temperature_K": -78, "model_keeps_the_order": true, "magnon_bandwidth_meV": 144, "fastest_magnon_speed_km_per_s": 40, "slowest_magnon_speed_km_per_s": 27, "mean_spins_with_what_they_induce_μB": {"Co": 0.75}, "chief_couplings": [{"pair": "Co–Co", "distance_Å": 2.96, "neighbours": 1, "spins": "opposed", "J_meV": 2.4}, {"pair": "Co–Co", "distance_Å": 3.64, "neighbours": 1, "spins": "opposed", "J_meV": -42.1}, {"pair": "Co–Co", "distance_Å": 5.94, "neighbours": 3, "spins": "opposed", "J_meV": -0.6}, {"pair": "Co–Co", "distance_Å": 6.6, "neighbours": 2, "spins": "parallel", "J_meV": 3.8}, {"pair": "Co–Co", "distance_Å": 6.64, "neighbours": 3, "spins": "parallel", "J_meV": 1.4}, {"pair": "Co–Co", "distance_Å": 6.97, "neighbours": 3, "spins": "parallel", "J_meV": 1.9}]}, "structure": {"cell": {"a": 10.294, "c": 6.602}, "sites": [["Co", "4h", "1/3", "2/3", 0.2244], ["Ta", "6i", 0.4566, 0, 0.2513], ["Ta", "6j", 0.1927, 0.7387, 0], ["Ta", "6k", 0.2102, 0.7398, 0.5], ["S", "3f", 0.2737, 0, 0], ["S", "3g", 0.2741, 0, 0.5], ["S", "6i", 0.703, 0, 0.2602]], "relaxed_in": "r²SCAN", "starting_structure": "a measured one from the Crystallography Open Database"}, "ground_state": {"method": "r²SCAN", "program": "dft", "energy_above_hull_meV_per_atom": 0, "magnetic_order": "antiferromagnetic"}, "notes_on_the_results": {"notes": ["The state that began with all its spins parallel has lost its moments, and lies 16 meV per spin above this order in r²SCAN, which is far less than parallel spins do in the model. So its spins don't follow the model, and none of these values can be relied on.", "In this calculation it is a metal.", "All of one atom's couplings add up to: Co +57.2 meV. In such a sum each counts as positive where it favours this order. The model fades them out between 12 and 24 Å, and each sum is of the faded ones, though the chief couplings are given whole. In the model, parallel spins lie 39 meV per spin above this order, with the structure held.", "In the model this order is stable against every small turn, so no spiral, canting or other order lies lower.", "Moments this small change their size as they turn, which the model leaves out, so the temperatures may be wrong by a factor of two or more.", "The magnons are from linear spin-wave theory without anisotropy. The higher magnons would be broadened by the electrons' spin flips. The model holds these small moments at a fixed size, so its magnons may be far off.", "The response is on a k-mesh of 200 points, with a smearing of 0.1 eV.", "A metal's distant couplings converge slowly. In our test on 142 metals of up to 16 atoms, by the force theorem, a k-mesh 1.5 times as fine, with the couplings faded out by 36 Å, changed the mean-field temperature by a median 1%. It changed those stiffnesses and magnon speeds that we would give as values by a median 3%, and one in ten by over 14%, and it reversed the order's stability against small turns in 9 of the metals."]}, "run_times": {"this_property": ["r²SCAN single point (34 atoms, 36 k-points, spin-polarised, light settings): 17 s on 16 vCPUs (AMD EPYC).", "r²SCAN single point with exchange couplings (34 atoms, 200 k-points, spin-polarised): 7.1 min on 60 vCPUs (Intel Xeon).", "UppASD, classical Heisenberg Monte Carlo temperature scan with the model's ground state and spin waves (4 spins and 766 couplings per cell, supercells of some thousands of spins): 3.3 min on 2 vCPUs (AMD EPYC).", "Together these used 7.3 vCPU-hours."]}}